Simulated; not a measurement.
{"formula": "NaZnP", "space_group": "P4/nmm", "property": "point defect", "of": {"defect": "Na on Zn's site"}, "method": {"name": "r²SCAN supercell at one k-point, searched from several starting structures in PBEsol, corrected for its size, and set against HSE06's band edges", "program": "VASP 6.6.1, with our DFT code for the band edges and the permittivity, and pydefect 0.10.1 for the correction"}, "notes": ["Charges from +1 to −1 were calculated, in a supercell of 48 atoms whose images lie 10.6 Å apart. There, at one mean-value k-point, away from Γ, VASP relaxed nine defect structures with PBEsol, and then, with r²SCAN, the best at each charge that the defect held. A relaxation stops, often at its first step in the second functional, once it is predicted to gain under 4 meV more in the first or 8 meV in the second, and that gain is counted. One that runs out of steps may have up to 50 meV left. The size correction (after Kumagai and Oba) uses a static permittivity of 10.8 to 18.2 by axis.", "Only the nearest neighbours are listed, so longer bonds may be left out.", "The remaining notes are on the crystal's structure and ground state.", "A real form can lie above another if it is made at high pressure or temperature. DFT can also misrank two forms, as r²SCAN puts rutile above anatase, and hcp Co above bcc.", "The gap in r²SCAN is typically 20 to 30% too narrow, by our tests."], "caution": "Some of these results are doubtful; see the notes after them.", "values": {"host_band_gap_eV": 1.77, "stable_charges": [0, -1], "transition_levels": [{"charges": "0/-1", "above_valence_band_eV": 0.04, "below_conduction_band_eV": 1.73, "kind": "shallow acceptor"}], "formation_energy_with_fermi_level_at_valence_band_top_eV": {"0": 1.03, "-1": 1.06}, "formation_energy_with_fermi_level_in_mid_gap_eV": 0.18, "growth_for_these_energies": {"favours_the_defect": "most", "chemical_potentials_from_elements_at_0_K_eV": {"Na": -0.5, "Zn": -0.56}, "in_equilibrium_with": ["solid Na₅P₄ (structure by analogy)", "solid Na₁₁Zn₂P₅ (structure by analogy)"]}, "opposite_growth": {"chemical_potentials_from_elements_at_0_K_eV": {"Na": -0.84, "Zn": -0.03}, "in_equilibrium_with": ["solid NaZn₄P₃ (structure by analogy)", "solid NaZn₁₃ from the Materials Project"], "adds_to_formation_energy_eV": 0.88}}, "structure": {"origin_choice": 2, "cell": {"a": 4.03, "c": 6.864}, "sites": [["Na", "2c", 0.25, 0.25, 0.3552], ["Zn", "2a", 0.75, 0.25, 0], ["P", "2c", 0.25, 0.25, 0.7886]], "relaxed_in": "r²SCAN", "starting_structure": "a calculated one from the Materials Project"}, "ground_state": {"method": "r²SCAN", "program": "our DFT code", "energy_above_hull_meV_per_atom": 21, "magnetic_order": "none"}, "notes_on_the_results": {"notes": ["Aligned by the mean electrostatic potential, HSE06's valence-band top lies 0.28 eV below r²SCAN's, and its conduction-band bottom 0.27 eV above r²SCAN's, whose gap is 1.21 eV with the supercell's settings. Unless it is said below, a deep level stays put while those edges move, so its depth changes by that edge's shift.", "The level (0/−1) is shallow: no deeper state of its hole was found by a search that began in PBEsol, and a hydrogen-like model with a calculated band mass of 0.64 free-electron masses binds it by roughly 0.038 eV.", "At a charge of −1, it has 4 P at 2.64 Å, 4 Zn at 2.84 Å and 4 Na at 3.14 Å, where Zn had 4 P at 2.48 Å, 4 Zn at 2.85 Å and 4 Na at 3.16 Å.", "With the Fermi level at the valence-band top, the formation energy is 2.51 eV at a charge of +1. By these runs that charge is never stable, and in a larger cell the defect may not keep it.", "With the Fermi level less than 0.70 eV below the conduction-band bottom its energy is below zero, so it would form until it had pushed the Fermi level back.", "The remaining notes are on the crystal's structure and ground state.", "The crystal lies 21 meV per atom above another structure of this formula, one built by analogy with a form of KZnP, in space group P6_3/mmc."], "on_the_method": {"known_error": "This sort of defect wasn't checked systematically, but donors' levels deeper than 0.1 eV were 0.4 eV from measured ones on average, and anion vacancies' 0.6 eV; formation energies were 0.5 eV off for Schottky and Frenkel pairs, nearly all in halides, and a like calculation of neutral oxygen vacancies was 0.8 eV off."}}, "run_times": {"this_property": ["Our DFT code, r²SCAN single point (6 atoms, 96 k-points): 4 s on 4 vCPUs (AMD EPYC).", "Our DFT code, HSE06 single point with band energies (6 atoms, 128 k-points, bands at 3 k-points): 28 s on 16 vCPUs (AMD EPYC).", "Our DFT code, r²SCAN single point with band energies (6 atoms, 245 k-points, bands at 4 k-points): 4 s on 4 vCPUs (AMD EPYC).", "Our DFT code, r²SCAN DFPT Γ-point phonons, permittivity and Born charges with their ground state (6 atoms, 192 k-points, 1,352-point k-mesh for the density and further k-points of its own for the field's response): 36 s on 16 vCPUs (Intel Xeon).", "pydefect, finite-size charge corrections, 8 runs: 2 to 3 s each on 4 vCPUs (AMD EPYC), summing to 17 s.", "Its runs, timed or not, include those on the perfect crystal, and any on an element, but not those behind its hull of competing phases."]}}